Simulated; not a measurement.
{"material": "amorphous Si₀.₆Al₀.₄O₁.₈ on Ge", "family": "amorphous oxides melted in DFT on cubic channels", "design": {"channel": "Ge", "host": "Si", "guest": "Al", "share": 0.4, "nitrogen": 0}, "what": "one periodic stack of amorphous Si₀.₆Al₀.₄O₁.₈ and Ge(001), with two interfaces", "formula": "Al20Ge88O106Si30", "method": "A stack is periodic, with two abrupt interfaces on Ge(001), and has no native oxide, interlayer, hydrogen or fixed charge. The insulator has just enough extra anions to take the electrons of the faces' cut bonds. The insulator was first melted and quenched between the faces by the learned potential PET-MAD. It was melted again by Langevin dynamics in r²SCAN (420 eV, Γ point, steps of 3 fs, every mass set to 25 u), for 3.6 ps at 4500 K, and cooled over 8.1 ps. The channel was held as the potential had left it, and its outer three planes were freed below 1100 K. Then r²SCAN relaxed it for up to about eight steps at one k-point, with the channel's inner planes held, and lined up the two sides by the potentials at their atoms. The insulator's edges are medians over 6 cells of the glass alone, which PET-MAD quenched and r²SCAN relaxed. They are from PBE0 with 1/ε∞ of exact exchange, in one snapshot of PET-MAD's zero-point and 300 K vibrations. The channel's edges are HSE06's at r²SCAN's lattice, with the valence edge raised as spin–orbit coupling raises r²SCAN's. The code is our DFT code, but for the channel's lattice and spin–orbit shift and the glass's ε∞, which are VASP's.", "check_against_measurements": {"summary": "This method failed its check, on eight pairs whose measured values were already known, all by internal photoemission in one group. The insulator's conduction edge over the channel's valence edge was 0.46 eV off about its mean miss (root mean square), where 0.35 was asked. The same stacks gave about 0.6 without the DFT melt, and one value for every pair would give 0.22. The edge lay 0.4 eV too low on silicon, on average, with ZrO₂'s 0.9 eV too low, and 0.4 eV too high on Ge and GaAs. Barriers for holes weren't scored. The channel's gap, which the barrier for electrons subtracts, is unchecked, as are the density, the permittivity and the bonds.", "properties": {}}, "caveats": ["The channel's faces keep much of the shape that the potential gave them. In trials, about three quarters of silicon's bonds to the insulator outlasted the DFT melt, and a third of Ge's and GaAs's. A silica-rich glass may melt only in part, as half or more of a silica layer's bonds outlasted it too.", "A stack has a gap if r²SCAN gives it over 0.3 eV at its one k-point. The others are averaged in, and the mean is unsound if they are the majority.", "By our own rule, a cell is partly crystallised if its cations' strongest Bragg peak is over half a perfect crystal's. Glassy ones have 0.15 to 0.4 of it, and some lie between.", "The hybrid's gaps of these glasses can miss those of real films by about 2 eV either way. Silica's is 9.9 eV against a measured 8.9 (Afanas'ev and Stesmans, 2000)."], "this_stack": {"electron_barrier_ev": 3.546, "hole_barrier_ev": 4.546, "r2scan_gap_at_one_k_point_ev": 0.937}, "mean_of_all_stacks": {"electron_barrier_ev": 4.176, "hole_barrier_ev": 3.915, "percent_with_a_gap": 75.0}, "partly_crystallised": false, "strongest_bragg_peak_of_the_cations": 0.169, "mean_atom_of_the_channel_faces": {"bonds_to_insulator_anions": 1.875, "bonds_to_insulator_cations": 0.0, "bonds_along_the_face": 0.25, "share_with_under_four_bonds": 0.0}, "largest_force_left_ev_angstrom": 0.125, "without_the_dft_melt": {"electron_barrier_ev": 4.578, "hole_barrier_ev": 3.515}, "share_of_face_bonds_that_outlasted_the_dft_melt": 0.55, "share_of_insulator_bonds_that_outlasted_it": 0.33, "oxygen_oxygen_bonds": 0, "structure_from_learned_potential": {"lattice_angstrom": [[11.361, 0.0, 0.0], [0.0, 11.361, 0.0], [0.0, 0.0, 31.875]], "sites_fractional": [["Ge", 0.9834, 0.985, 0.4545], ["Ge", 0.2716, 0.2924, 0.447], ["Ge", 0.0299, 0.5459, 0.4495], ["Ge", 0.2432, 0.7503, 0.4335], ["Ge", 0.4524, 0.961, 0.4501], ["Ge", 0.7632, 0.2767, 0.4429], ["Ge", 0.4875, 0.4863, 0.4323], ["Ge", 0.7711, 0.7565, 0.4565], ["Ge", 0.1195, 0.3855, 0.404], ["Ge", 0.3657, 0.1251, 0.4066], ["Ge", 0.1113, 0.8846, 0.3996], ["Ge", 0.377, 0.6305, 0.3934], ["Ge", 0.6278, 0.3712, 0.3942], ["Ge", 0.869, 0.1184, 0.4061], ["Ge", 0.6236, 0.8708, 0.4093], ["Ge", 0.8756, 0.6278, 0.4029], ["Ge", 0.9989, 0.247, 0.3604], ["Ge", 0.2477, 0.0047, 0.3579], ["Ge", 0.9947, 0.7514, 0.3562], ["Ge", 0.2454, 0.4997, 0.3554], ["Ge", 0.4955, 0.2405, 0.3571], ["Ge", 0.744, 0.9971, 0.36], ["Ge", 0.5106, 0.7554, 0.3563], ["Ge", 0.7537, 0.504, 0.3559], ["Ge", 0.125, 0.125, 0.3119], ["Ge", 0.375, 0.375, 0.3119], ["Ge", 0.125, 0.625, 0.3119], ["Ge", 0.375, 0.875, 0.3119], ["Ge", 0.625, 0.125, 0.3119], ["Ge", 0.875, 0.375, 0.3119], ["Ge", 0.625, 0.625, 0.3119], ["Ge", 0.875, 0.875, 0.3119], ["Ge", 0.0, 0.0, 0.2673], ["Ge", 0.25, 0.25, 0.2673], ["Ge", 0.0, 0.5, 0.2673], ["Ge", 0.25, 0.75, 0.2673], ["Ge", 0.5, 0.0, 0.2673], ["Ge", 0.75, 0.25, 0.2673], ["Ge", 0.5, 0.5, 0.2673], ["Ge", 0.75, 0.75, 0.2673], ["Ge", 0.125, 0.375, 0.2228], ["Ge", 0.375, 0.125, 0.2228], ["Ge", 0.125, 0.875, 0.2228], ["Ge", 0.375, 0.625, 0.2228], ["Ge", 0.625, 0.375, 0.2228], ["Ge", 0.875, 0.125, 0.2228], ["Ge", 0.625, 0.875, 0.2228], ["Ge", 0.875, 0.625, 0.2228], ["Ge", 0.0, 0.25, 0.1782], ["Ge", 0.25, 0.0, 0.1782], ["Ge", 0.0, 0.75, 0.1782], ["Ge", 0.25, 0.5, 0.1782], ["Ge", 0.5, 0.25, 0.1782], ["Ge", 0.75, 0.0, 0.1782], ["Ge", 0.5, 0.75, 0.1782], ["Ge", 0.75, 0.5, 0.1782], ["Ge", 0.125, 0.125, 0.1337], ["Ge", 0.375, 0.375, 0.1337], ["Ge", 0.125, 0.625, 0.1337], ["Ge", 0.375, 0.875, 0.1337], ["Ge", 0.625, 0.125, 0.1337], ["Ge", 0.875, 0.375, 0.1337], ["Ge", 0.625, 0.625, 0.1337], ["Ge", 0.875, 0.875, 0.1337], ["Ge", 0.0013, 0.9956, 0.0878], ["Ge", 0.2553, 0.2503, 0.0892], ["Ge", 0.0071, 0.4924, 0.0894], ["Ge", 0.2592, 0.7476, 0.0901], ["Ge", 0.505, 0.9942, 0.0885], ["Ge", 0.7583, 0.2425, 0.0876], ["Ge", 0.5004, 0.4995, 0.0869], ["Ge", 0.7572, 0.7485, 0.09], ["Ge", 0.1417, 0.3809, 0.0428], ["Ge", 0.3767, 0.1202, 0.0467], ["Ge", 0.1336, 0.8682, 0.0472], ["Ge", 0.3869, 0.6394, 0.0407], ["Ge", 0.632, 0.3703, 0.0459], ["Ge", 0.8881, 0.1217, 0.0399], ["Ge", 0.6421, 0.8764, 0.0451], ["Ge", 0.8937, 0.63, 0.0478], ["Ge", 0.0489, 0.2239, 0.0007], ["Ge", 0.2451, 0.0037, 0.0025], ["Ge", 0.0541, 0.7111, 0.003], ["Ge", 0.223, 0.5525, 0.0], ["Ge", 0.5173, 0.228, 0.0039], ["Ge", 0.7403, 0.0145, 0.9954], ["Ge", 0.5526, 0.7363, 0.9959], ["Ge", 0.753, 0.5156, 0.0095], ["O", 0.2319, 0.0762, 0.6297], ["O", 0.8463, 0.4526, 0.7829], ["O", 0.1297, 0.7992, 0.5096], ["O", 0.201, 0.0184, 0.5443], ["Al", 0.6897, 0.82, 0.9101], ["Al", 0.2075, 0.9379, 0.7363], ["Si", 0.3745, 0.1615, 0.7609], ["O", 0.3336, 0.3602, 0.6561], ["Al", 0.0712, 0.0195, 0.8776], ["O", 0.7591, 0.2738, 0.6469], ["O", 0.8622, 0.389, 0.4656], ["O", 0.0877, 0.6182, 0.737], ["O", 0.6789, 0.3265, 0.9435], ["O", 0.6233, 0.1153, 0.0012], ["O", 0.2043, 0.7522, 0.6221], ["O", 0.5297, 0.5916, 0.5479], ["O", 0.6869, 0.5136, 0.9011], ["O", 0.9571, 0.9778, 0.5478], ["O", 0.077, 0.0314, 0.821], ["O", 0.0189, 0.7594, 0.6774], ["O", 0.8221, 0.7459, 0.9162], ["O", 0.4426, 0.0584, 0.5757], ["Si", 0.1228, 0.8334, 0.6519], ["Si", 0.1164, 0.6344, 0.8509], ["O", 0.3515, 0.5895, 0.6014], ["O", 0.0141, 0.3009, 0.9557], ["Si", 0.6705, 0.9375, 0.611], ["O", 0.0481, 0.0897, 0.4894], ["O", 0.195, 0.4113, 0.7218], ["Al", 0.7424, 0.7601, 0.7373], ["O", 0.1198, 0.3993, 0.5612], ["O", 0.9593, 0.086, 0.673], ["Si", 0.5733, 0.2595, 0.9171], ["O", 0.3599, 0.0187, 0.7453], ["O", 0.0135, 0.7914, 0.9594], ["O", 0.2206, 0.559, 0.874], ["O", 0.5351, 0.2457, 0.6587], ["O", 0.9072, 0.3017, 0.7111], ["O", 0.9134, 0.8341, 0.4786], ["Si", 0.3073, 0.8783, 0.9154], ["O", 0.5746, 0.7735, 0.9449], ["Si", 0.3063, 0.6644, 0.6408], ["O", 0.5288, 0.8557, 0.7273], ["Si", 0.7739, 0.4189, 0.924], ["O", 0.5724, 0.569, 0.4674], ["O", 0.7993, 0.8791, 0.7117], ["O", 0.2977, 0.2499, 0.5695], ["O", 0.6668, 0.0775, 0.623], ["O", 0.5897, 0.8692, 0.6426], ["O", 0.6609, 0.7177, 0.781], ["O", 0.309, 0.8251, 0.762], ["Si", 0.6807, 0.6625, 0.8261], ["O", 0.8536, 0.1461, 0.9348], ["O", 0.5342, 0.3499, 0.8791], ["Al", 0.6553, 0.1466, 0.7608], ["O", 0.1476, 0.1125, 0.9826], ["O", 0.4675, 0.2553, 0.9527], ["O", 0.5443, 0.478, 0.6677], ["Al", 0.3023, 0.1062, 0.5845], ["O", 0.6993, 0.1188, 0.7041], ["O", 0.9604, 0.9255, 0.8954], ["O", 0.6202, 0.9165, 0.5633], ["O", 0.9091, 0.0764, 0.7488], ["O", 0.488, 0.4029, 0.5958], ["O", 0.2862, 0.1839, 0.7995], ["Si", 0.6325, 0.5868, 0.5132], ["Al", 0.6906, 0.4232, 0.786], ["O", 0.3001, 0.5933, 0.7596], ["O", 0.8685, 0.896, 0.8084], ["Al", 0.7554, 0.0669, 0.9009], ["O", 0.0473, 0.165, 0.5813], ["O", 0.1831, 0.7264, 0.8193], ["O", 0.0605, 0.8541, 0.7521], ["Al", 0.1376, 0.1546, 0.7941], ["Si", 0.6602, 0.1779, 0.6575], ["O", 0.1324, 0.0719, 0.7448], ["O", 0.7109, 0.2608, 0.4952], ["O", 0.3315, 0.2294, 0.7199], ["Si", 0.798, 0.3683, 0.5134], ["O", 0.1979, 0.9467, 0.896], ["Si", 0.2084, 0.5518, 0.7231], ["Al", 0.911, 0.5872, 0.7965], ["Si", 0.0615, 0.068, 0.5415], ["O", 0.4015, 0.3756, 0.4557], ["O", 0.8344, 0.4842, 0.964], ["O", 0.9777, 0.6117, 0.497], ["O", 0.823, 0.0999, 0.8509], ["O", 0.2044, 0.8954, 0.6855], ["O", 0.5081, 0.001, 0.4984], ["O", 0.7103, 0.7076, 0.5047], ["Al", 0.2556, 0.8791, 0.5229], ["O", 0.485, 0.9218, 0.8068], ["O", 0.0471, 0.1718, 0.8875], ["O", 0.7012, 0.9319, 0.8692], ["Si", 0.4899, 0.9533, 0.5478], ["Al", 0.9805, 0.9677, 0.7819], ["O", 0.8041, 0.8976, 0.615], ["O", 0.5105, 0.1857, 0.7675], ["O", 0.6273, 0.4768, 0.7421], ["Si", 0.8569, 0.3605, 0.6667], ["Si", 0.6537, 0.5237, 0.696], ["O", 0.8735, 0.3523, 0.8961], ["O", 0.9593, 0.3728, 0.6328], ["Si", 0.2451, 0.3058, 0.6916], ["O", 0.6133, 0.5185, 0.8273], ["O", 0.0317, 0.2541, 0.7741], ["Si", 0.5628, 0.489, 0.8771], ["O", 0.6895, 0.0221, 0.7875], ["Al", 0.9315, 0.8809, 0.5887], ["O", 0.1275, 0.2296, 0.6788], ["Al", 0.8889, 0.3091, 0.7672], ["Si", 0.3156, 0.5959, 0.9093], ["Si", 0.4275, 0.5107, 0.5699], ["O", 0.7836, 0.4803, 0.6795], ["O", 0.2083, 0.2891, 0.4964], ["O", 0.04, 0.5529, 0.821], ["O", 0.32, 0.8671, 0.4672], ["O", 0.7352, 0.2726, 0.7785], ["Si", 0.4394, 0.9036, 0.761], ["O", 0.1717, 0.6198, 0.4506], ["Si", 0.9541, 0.7923, 0.9115], ["Al", 0.5418, 0.7788, 0.6803], ["O", 0.426, 0.8912, 0.8895], ["Al", 0.0846, 0.0946, 0.6375], ["O", 0.8825, 0.3288, 0.5493], ["O", 0.657, 0.671, 0.6969], ["O", 0.2935, 0.7324, 0.922], ["O", 0.4495, 0.5606, 0.8941], ["Al", 0.0014, 0.3264, 0.5828], ["O", 0.7331, 0.9564, 0.9451], ["O", 0.6169, 0.1379, 0.9007], ["O", 0.337, 0.4576, 0.5355], ["Al", 0.8363, 0.0223, 0.7031], ["O", 0.6232, 0.597, 0.0009], ["O", 0.4122, 0.7203, 0.6655], ["O", 0.0506, 0.9263, 0.6223], ["O", 0.7216, 0.4827, 0.5259], ["Al", 0.0207, 0.1717, 0.7185], ["O", 0.3258, 0.9278, 0.9646], ["O", 0.9498, 0.7488, 0.5616], ["Si", 0.9485, 0.2361, 0.9151], ["Si", 0.2412, 0.3512, 0.5423], ["O", 0.815, 0.6374, 0.8343], ["O", 0.2871, 0.5159, 0.9513], ["Si", 0.7701, 0.9861, 0.8268], ["O", 0.8879, 0.6885, 0.7499], ["O", 0.389, 0.8515, 0.5463], ["Si", 0.0112, 0.7355, 0.7272], ["Si", 0.3007, 0.7032, 0.7922], ["O", 0.6126, 0.7333, 0.8632], ["O", 0.4113, 0.7021, 0.8223], ["Si", 0.9987, 0.745, 0.5153], ["Al", 0.4846, 0.8203, 0.8471], ["O", 0.0386, 0.7042, 0.8847], ["Si", 0.4738, 0.3696, 0.645], ["O", 0.2369, 0.588, 0.6758]]}, "structure_after_r2scan_melt": {"lattice_angstrom": [[11.361, 0.0, 0.0], [0.0, 11.361, 0.0], [0.0, 0.0, 31.875]], "sites_fractional": [["Ge", 0.9639, 0.9793, 0.4511], ["Ge", 0.3015, 0.2923, 0.4393], ["Ge", 0.0395, 0.5923, 0.4505], ["Ge", 0.2596, 0.7606, 0.433], ["Ge", 0.4584, 0.9653, 0.4507], ["Ge", 0.7359, 0.2934, 0.4526], ["Ge", 0.4615, 0.4606, 0.4398], ["Ge", 0.7673, 0.7638, 0.4414], ["Ge", 0.1334, 0.3719, 0.4024], ["Ge", 0.3787, 0.1239, 0.4016], ["Ge", 0.1106, 0.8872, 0.401], ["Ge", 0.3828, 0.6227, 0.3968], ["Ge", 0.616, 0.3749, 0.397], ["Ge", 0.8692, 0.1428, 0.4108], ["Ge", 0.6181, 0.8797, 0.4049], ["Ge", 0.8851, 0.6361, 0.3976], ["Ge", 0.9984, 0.2481, 0.3592], ["Ge", 0.2483, 0.0026, 0.3576], ["Ge", 0.0027, 0.7564, 0.3526], ["Ge", 0.2478, 0.5031, 0.3549], ["Ge", 0.4978, 0.2426, 0.3535], ["Ge", 0.7455, 0.0131, 0.3612], ["Ge", 0.5061, 0.7542, 0.3558], ["Ge", 0.7551, 0.5028, 0.3575], ["Ge", 0.125, 0.125, 0.3119], ["Ge", 0.375, 0.375, 0.3119], ["Ge", 0.125, 0.625, 0.3119], ["Ge", 0.375, 0.875, 0.3119], ["Ge", 0.625, 0.125, 0.3119], ["Ge", 0.875, 0.375, 0.3119], ["Ge", 0.625, 0.625, 0.3119], ["Ge", 0.875, 0.875, 0.3119], ["Ge", 0.0, 0.0, 0.2673], ["Ge", 0.25, 0.25, 0.2673], ["Ge", 0.0, 0.5, 0.2673], ["Ge", 0.25, 0.75, 0.2673], ["Ge", 0.5, 0.0, 0.2673], ["Ge", 0.75, 0.25, 0.2673], ["Ge", 0.5, 0.5, 0.2673], ["Ge", 0.75, 0.75, 0.2673], ["Ge", 0.125, 0.375, 0.2228], ["Ge", 0.375, 0.125, 0.2228], ["Ge", 0.125, 0.875, 0.2228], ["Ge", 0.375, 0.625, 0.2228], ["Ge", 0.625, 0.375, 0.2228], ["Ge", 0.875, 0.125, 0.2228], ["Ge", 0.625, 0.875, 0.2228], ["Ge", 0.875, 0.625, 0.2228], ["Ge", 0.0, 0.25, 0.1782], ["Ge", 0.25, 0.0, 0.1782], ["Ge", 0.0, 0.75, 0.1782], ["Ge", 0.25, 0.5, 0.1782], ["Ge", 0.5, 0.25, 0.1782], ["Ge", 0.75, 0.0, 0.1782], ["Ge", 0.5, 0.75, 0.1782], ["Ge", 0.75, 0.5, 0.1782], ["Ge", 0.125, 0.125, 0.1337], ["Ge", 0.375, 0.375, 0.1337], ["Ge", 0.125, 0.625, 0.1337], ["Ge", 0.375, 0.875, 0.1337], ["Ge", 0.625, 0.125, 0.1337], ["Ge", 0.875, 0.375, 0.1337], ["Ge", 0.625, 0.625, 0.1337], ["Ge", 0.875, 0.875, 0.1337], ["Ge", 0.0074, 0.9939, 0.0888], ["Ge", 0.257, 0.2452, 0.0888], ["Ge", 0.9999, 0.4937, 0.0894], ["Ge", 0.2537, 0.7514, 0.0882], ["Ge", 0.4973, 0.9949, 0.0861], ["Ge", 0.7524, 0.2453, 0.0891], ["Ge", 0.491, 0.5037, 0.0878], ["Ge", 0.7558, 0.7477, 0.0879], ["Ge", 0.1312, 0.3693, 0.0453], ["Ge", 0.37, 0.1199, 0.0388], ["Ge", 0.1208, 0.8619, 0.0415], ["Ge", 0.372, 0.623, 0.0395], ["Ge", 0.6175, 0.3737, 0.0498], ["Ge", 0.887, 0.1192, 0.0436], ["Ge", 0.6112, 0.8526, 0.0447], ["Ge", 0.8891, 0.625, 0.0436], ["Ge", 0.0293, 0.2261, 0.9996], ["Ge", 0.2266, 0.0045, 0.9983], ["Ge", 0.0517, 0.692, 0.9974], ["Ge", 0.2037, 0.5348, 0.0056], ["Ge", 0.5312, 0.2285, 0.0003], ["Ge", 0.6912, 0.9923, 0.9959], ["Ge", 0.5304, 0.708, 0.9936], ["Ge", 0.7398, 0.5048, 0.0127], ["O", 0.8126, 0.1076, 0.6424], ["O", 0.9054, 0.9771, 0.8652], ["O", 0.7527, 0.4323, 0.4797], ["O", 0.8518, 0.8762, 0.645], ["Al", 0.416, 0.8247, 0.8281], ["Al", 0.9986, 0.9227, 0.729], ["Si", 0.5603, 0.0175, 0.7724], ["O", 0.7881, 0.342, 0.6545], ["Al", 0.3503, 0.0958, 0.8359], ["O", 0.7639, 0.488, 0.8275], ["O", 0.532, 0.514, 0.4867], ["O", 0.7898, 0.6408, 0.6905], ["O", 0.5503, 0.2269, 0.9408], ["O", 0.6441, 0.1326, 0.0171], ["O", 0.0187, 0.5963, 0.7022], ["O", 0.6243, 0.0922, 0.5664], ["O", 0.7952, 0.1931, 0.9373], ["O", 0.0363, 0.0107, 0.4966], ["O", 0.1533, 0.8442, 0.8933], ["O", 0.8916, 0.5964, 0.7687], ["O", 0.7701, 0.8387, 0.824], ["O", 0.054, 0.5122, 0.5414], ["Si", 0.9036, 0.6629, 0.724], ["Si", 0.1295, 0.4966, 0.8445], ["O", 0.2494, 0.5707, 0.5815], ["O", 0.0345, 0.158, 0.885], ["Si", 0.3449, 0.9173, 0.619], ["O", 0.9745, 0.6679, 0.4927], ["O", 0.1802, 0.4448, 0.6815], ["Al", 0.7034, 0.3826, 0.6083], ["O", 0.3876, 0.1741, 0.5472], ["O", 0.0304, 0.9969, 0.6731], ["Si", 0.4956, 0.3059, 0.9006], ["O", 0.261, 0.2026, 0.8076], ["O", 0.0299, 0.7066, 0.9421], ["O", 0.1812, 0.4036, 0.8794], ["O", 0.2049, 0.2305, 0.6728], ["O", 0.9567, 0.0578, 0.7474], ["O", 0.8486, 0.8798, 0.4652], ["Si", 0.2733, 0.9179, 0.9034], ["O", 0.5244, 0.7511, 0.9414], ["Si", 0.1973, 0.6969, 0.5976], ["O", 0.323, 0.9545, 0.8068], ["Si", 0.8508, 0.3228, 0.9404], ["O", 0.7143, 0.3028, 0.5646], ["O", 0.6886, 0.484, 0.7248], ["O", 0.1424, 0.1612, 0.5536], ["O", 0.4263, 0.8552, 0.6532], ["O", 0.6121, 0.7791, 0.6967], ["O", 0.3826, 0.8649, 0.8798], ["O", 0.2188, 0.0739, 0.737], ["Si", 0.3684, 0.6889, 0.7449], ["O", 0.8436, 0.0056, 0.0081], ["O", 0.6737, 0.574, 0.8979], ["Al", 0.9272, 0.2073, 0.7613], ["O", 0.1163, 0.1024, 0.9716], ["O", 0.4421, 0.2104, 0.8675], ["O", 0.5733, 0.2899, 0.7154], ["Al", 0.0088, 0.0817, 0.5438], ["O", 0.6212, 0.9537, 0.6539], ["O", 0.9551, 0.7551, 0.8654], ["O", 0.4356, 0.9776, 0.585], ["O", 0.9846, 0.2436, 0.6699], ["O", 0.9097, 0.8002, 0.7273], ["O", 0.311, 0.336, 0.7402], ["Si", 0.7292, 0.1828, 0.5382], ["Al", 0.7418, 0.4969, 0.6722], ["O", 0.3569, 0.7176, 0.7945], ["O", 0.3833, 0.8317, 0.7272], ["Al", 0.6754, 0.1209, 0.9166], ["O", 0.8708, 0.6654, 0.5629], ["O", 0.1378, 0.6217, 0.8694], ["O", 0.2481, 0.6305, 0.7248], ["Al", 0.3039, 0.3616, 0.793], ["Si", 0.5101, 0.8845, 0.6926], ["O", 0.1367, 0.8645, 0.7396], ["O", 0.6733, 0.1983, 0.4917], ["O", 0.5173, 0.0003, 0.7245], ["Si", 0.6684, 0.5423, 0.4975], ["O", 0.0758, 0.2521, 0.7626], ["Si", 0.1559, 0.5937, 0.6897], ["Al", 0.7004, 0.3337, 0.7458], ["Si", 0.9973, 0.6439, 0.5418], ["O", 0.1859, 0.6421, 0.4599], ["O", 0.7896, 0.3931, 0.9787], ["O", 0.3517, 0.8569, 0.4632], ["O", 0.7553, 0.8118, 0.904], ["O", 0.6588, 0.6935, 0.7764], ["O", 0.265, 0.0117, 0.6437], ["O", 0.3959, 0.3462, 0.6624], ["Al", 0.1753, 0.0724, 0.6814], ["O", 0.474, 0.6102, 0.7278], ["O", 0.2434, 0.2635, 0.9385], ["O", 0.5613, 0.7492, 0.8511], ["Si", 0.4787, 0.065, 0.5484], ["Al", 0.6291, 0.7214, 0.9021], ["O", 0.5808, 0.2167, 0.6355], ["O", 0.4826, 0.1122, 0.7995], ["O", 0.5976, 0.4381, 0.6467], ["Si", 0.9295, 0.9889, 0.6362], ["Si", 0.5363, 0.3191, 0.6682], ["O", 0.9886, 0.3046, 0.9539], ["O", 0.9818, 0.009, 0.5914], ["Si", 0.8476, 0.225, 0.6729], ["O", 0.5445, 0.8877, 0.7968], ["O", 0.4446, 0.3752, 0.8099], ["Si", 0.7203, 0.4605, 0.8753], ["O", 0.8899, 0.1622, 0.8176], ["Al", 0.0972, 0.3268, 0.6516], ["O", 0.1005, 0.3909, 0.6048], ["Al", 0.6254, 0.634, 0.7299], ["Si", 0.2603, 0.3946, 0.921], ["Si", 0.1655, 0.4599, 0.5673], ["O", 0.8613, 0.1352, 0.5375], ["O", 0.2533, 0.2127, 0.4834], ["O", 0.2124, 0.4783, 0.8051], ["O", 0.4996, 0.0106, 0.5025], ["O", 0.9945, 0.475, 0.8303], ["Si", 0.1541, 0.1444, 0.778], ["O", 0.6714, 0.5543, 0.5487], ["Si", 0.8459, 0.8464, 0.8675], ["Al", 0.2672, 0.9177, 0.7561], ["O", 0.2577, 0.0571, 0.8858], ["Al", 0.5316, 0.2595, 0.8198], ["O", 0.7052, 0.6713, 0.4802], ["O", 0.277, 0.814, 0.5944], ["O", 0.404, 0.4077, 0.9132], ["O", 0.6083, 0.361, 0.8747], ["Al", 0.6501, 0.0832, 0.6267], ["O", 0.6459, 0.9957, 0.9451], ["O", 0.6654, 0.1175, 0.8635], ["O", 0.252, 0.3665, 0.5441], ["Al", 0.7114, 0.8178, 0.6528], ["O", 0.6426, 0.6012, 0.9874], ["O", 0.0847, 0.7265, 0.5689], ["O", 0.8044, 0.2195, 0.7212], ["O", 0.7808, 0.5193, 0.6162], ["Al", 0.7374, 0.1384, 0.8174], ["O", 0.2866, 0.9339, 0.9541], ["O", 0.6849, 0.7294, 0.6093], ["Si", 0.9852, 0.0845, 0.846], ["Si", 0.2545, 0.225, 0.5336], ["O", 0.697, 0.042, 0.7771], ["O", 0.228, 0.5002, 0.9527], ["Si", 0.6453, 0.786, 0.8114], ["O", 0.8659, 0.3655, 0.7679], ["O", 0.0527, 0.4359, 0.446], ["Si", 0.8823, 0.4801, 0.7989], ["Si", 0.0709, 0.7288, 0.8931], ["O", 0.6696, 0.2668, 0.7954], ["O", 0.0934, 0.0569, 0.813], ["Si", 0.7496, 0.6274, 0.5835], ["Al", 0.1554, 0.1534, 0.9168], ["O", 0.8341, 0.3999, 0.8989], ["Si", 0.2851, 0.339, 0.6931], ["O", 0.1692, 0.6728, 0.6476]]}, "structure_after_r2scan": {"lattice_angstrom": [[11.361, 0.0, 0.0], [0.0, 11.361, 0.0], [0.0, 0.0, 31.875]], "sites_fractional": [["Ge", 0.9597, 0.977, 0.4528], ["Ge", 0.3001, 0.2894, 0.4408], ["Ge", 0.0297, 0.5912, 0.4525], ["Ge", 0.2517, 0.762, 0.4347], ["Ge", 0.4563, 0.9634, 0.4529], ["Ge", 0.7336, 0.2922, 0.453], ["Ge", 0.4534, 0.4603, 0.441], ["Ge", 0.763, 0.7616, 0.4388], ["Ge", 0.1323, 0.3728, 0.4037], ["Ge", 0.3793, 0.1218, 0.4029], ["Ge", 0.109, 0.8893, 0.4014], ["Ge", 0.3769, 0.6255, 0.3982], ["Ge", 0.6098, 0.3745, 0.3981], ["Ge", 0.8686, 0.143, 0.4114], ["Ge", 0.6144, 0.8788, 0.4044], ["Ge", 0.8857, 0.635, 0.397], ["Ge", 0.9988, 0.249, 0.3597], ["Ge", 0.2474, 0.0037, 0.3574], ["Ge", 0.0052, 0.7578, 0.3532], ["Ge", 0.2473, 0.502, 0.356], ["Ge", 0.4988, 0.2416, 0.3543], ["Ge", 0.7473, 0.01, 0.3613], ["Ge", 0.5035, 0.7512, 0.3559], ["Ge", 0.751, 0.4991, 0.3575], ["Ge", 0.125, 0.125, 0.3119], ["Ge", 0.375, 0.375, 0.3119], ["Ge", 0.125, 0.625, 0.3119], ["Ge", 0.375, 0.875, 0.3119], ["Ge", 0.625, 0.125, 0.3119], ["Ge", 0.875, 0.375, 0.3119], ["Ge", 0.625, 0.625, 0.3119], ["Ge", 0.875, 0.875, 0.3119], ["Ge", 0.0, 0.0, 0.2673], ["Ge", 0.25, 0.25, 0.2673], ["Ge", 0.0, 0.5, 0.2673], ["Ge", 0.25, 0.75, 0.2673], ["Ge", 0.5, 0.0, 0.2673], ["Ge", 0.75, 0.25, 0.2673], ["Ge", 0.5, 0.5, 0.2673], ["Ge", 0.75, 0.75, 0.2673], ["Ge", 0.125, 0.375, 0.2228], ["Ge", 0.375, 0.125, 0.2228], ["Ge", 0.125, 0.875, 0.2228], ["Ge", 0.375, 0.625, 0.2228], ["Ge", 0.625, 0.375, 0.2228], ["Ge", 0.875, 0.125, 0.2228], ["Ge", 0.625, 0.875, 0.2228], ["Ge", 0.875, 0.625, 0.2228], ["Ge", 0.0, 0.25, 0.1782], ["Ge", 0.25, 0.0, 0.1782], ["Ge", 0.0, 0.75, 0.1782], ["Ge", 0.25, 0.5, 0.1782], ["Ge", 0.5, 0.25, 0.1782], ["Ge", 0.75, 0.0, 0.1782], ["Ge", 0.5, 0.75, 0.1782], ["Ge", 0.75, 0.5, 0.1782], ["Ge", 0.125, 0.125, 0.1337], ["Ge", 0.375, 0.375, 0.1337], ["Ge", 0.125, 0.625, 0.1337], ["Ge", 0.375, 0.875, 0.1337], ["Ge", 0.625, 0.125, 0.1337], ["Ge", 0.875, 0.375, 0.1337], ["Ge", 0.625, 0.625, 0.1337], ["Ge", 0.875, 0.875, 0.1337], ["Ge", 0.0039, 0.9954, 0.0889], ["Ge", 0.2544, 0.2484, 0.0887], ["Ge", 0.0003, 0.4954, 0.0898], ["Ge", 0.2547, 0.7511, 0.0875], ["Ge", 0.4957, 0.9969, 0.0873], ["Ge", 0.7535, 0.2437, 0.0879], ["Ge", 0.4931, 0.5027, 0.0894], ["Ge", 0.7532, 0.7518, 0.0887], ["Ge", 0.1281, 0.3703, 0.045], ["Ge", 0.3687, 0.1226, 0.0402], ["Ge", 0.1182, 0.863, 0.0419], ["Ge", 0.372, 0.6218, 0.0405], ["Ge", 0.62, 0.3739, 0.0497], ["Ge", 0.8887, 0.12, 0.042], ["Ge", 0.609, 0.8538, 0.0447], ["Ge", 0.8853, 0.6295, 0.0455], ["Ge", 0.0311, 0.2275, 0.998], ["Ge", 0.2262, 0.0047, 0.9992], ["Ge", 0.048, 0.6929, 0.9985], ["Ge", 0.2021, 0.5367, 0.0058], ["Ge", 0.5267, 0.2313, 0.0015], ["Ge", 0.6885, 0.9926, 0.9967], ["Ge", 0.529, 0.7066, 0.9952], ["Ge", 0.7413, 0.5074, 0.0127], ["O", 0.8116, 0.1029, 0.6459], ["O", 0.9058, 0.9777, 0.8654], ["O", 0.7559, 0.4333, 0.4796], ["O", 0.8491, 0.875, 0.6469], ["Al", 0.4139, 0.8241, 0.8303], ["Al", 0.0002, 0.9225, 0.7314], ["Si", 0.5622, 0.0169, 0.7742], ["O", 0.7864, 0.3416, 0.6574], ["Al", 0.35, 0.0978, 0.837], ["O", 0.7611, 0.4919, 0.828], ["O", 0.5288, 0.4956, 0.4883], ["O", 0.7965, 0.6395, 0.6876], ["O", 0.5436, 0.2348, 0.9417], ["O", 0.6395, 0.1328, 0.0164], ["O", 0.0178, 0.5914, 0.7028], ["O", 0.6206, 0.0915, 0.5684], ["O", 0.7844, 0.2094, 0.9443], ["O", 0.0243, 0.0059, 0.5004], ["O", 0.1491, 0.851, 0.8991], ["O", 0.8858, 0.5956, 0.7677], ["O", 0.771, 0.8362, 0.8247], ["O", 0.0608, 0.506, 0.5408], ["Si", 0.9044, 0.6615, 0.7231], ["Si", 0.1283, 0.5041, 0.8449], ["O", 0.2508, 0.565, 0.5828], ["O", 0.038, 0.1562, 0.885], ["Si", 0.3449, 0.9114, 0.6219], ["O", 0.9542, 0.6529, 0.4958], ["O", 0.1827, 0.442, 0.6817], ["Al", 0.6859, 0.3651, 0.6132], ["O", 0.3824, 0.1686, 0.55], ["O", 0.0316, 0.9955, 0.6758], ["Si", 0.4901, 0.3104, 0.9008], ["O", 0.2609, 0.2053, 0.8094], ["O", 0.0297, 0.6987, 0.9434], ["O", 0.172, 0.4083, 0.8803], ["O", 0.1989, 0.2273, 0.6742], ["O", 0.9552, 0.058, 0.7479], ["O", 0.8465, 0.8723, 0.465], ["Si", 0.2725, 0.9201, 0.9055], ["O", 0.5236, 0.7534, 0.9438], ["Si", 0.1982, 0.6911, 0.5987], ["O", 0.3267, 0.9562, 0.8088], ["Si", 0.8544, 0.3302, 0.9408], ["O", 0.7025, 0.305, 0.5656], ["O", 0.6859, 0.4843, 0.7259], ["O", 0.1363, 0.1591, 0.5542], ["O", 0.4264, 0.8466, 0.6558], ["O", 0.61, 0.7684, 0.6998], ["O", 0.3775, 0.8606, 0.8814], ["O", 0.2217, 0.0722, 0.7396], ["Si", 0.3597, 0.6875, 0.7481], ["O", 0.8414, 0.0063, 0.0071], ["O", 0.6738, 0.5763, 0.8994], ["Al", 0.9262, 0.2053, 0.7623], ["O", 0.1196, 0.1041, 0.9714], ["O", 0.441, 0.2112, 0.868], ["O", 0.5763, 0.2839, 0.72], ["Al", 0.001, 0.0824, 0.5472], ["O", 0.6225, 0.9439, 0.6563], ["O", 0.9544, 0.7568, 0.868], ["O", 0.4344, 0.9762, 0.5888], ["O", 0.981, 0.2416, 0.6712], ["O", 0.91, 0.8, 0.7279], ["O", 0.3045, 0.3325, 0.7417], ["Si", 0.7223, 0.1846, 0.5408], ["Al", 0.7356, 0.4982, 0.6724], ["O", 0.3485, 0.7185, 0.7973], ["O", 0.3839, 0.8277, 0.7306], ["Al", 0.6738, 0.1321, 0.9199], ["O", 0.879, 0.6511, 0.5714], ["O", 0.1397, 0.6298, 0.8699], ["O", 0.2417, 0.6323, 0.7265], ["Al", 0.3056, 0.3648, 0.7943], ["Si", 0.5111, 0.8776, 0.6948], ["O", 0.1369, 0.8642, 0.7433], ["O", 0.6719, 0.1984, 0.4931], ["O", 0.52, 0.9948, 0.7259], ["Si", 0.665, 0.5379, 0.4957], ["O", 0.0745, 0.251, 0.764], ["Si", 0.1545, 0.5905, 0.6905], ["Al", 0.7038, 0.3343, 0.7486], ["Si", 0.9958, 0.6337, 0.544], ["O", 0.1708, 0.6531, 0.4634], ["O", 0.8246, 0.424, 0.9774], ["O", 0.3454, 0.8575, 0.4651], ["O", 0.7543, 0.8141, 0.9049], ["O", 0.657, 0.6867, 0.7793], ["O", 0.2644, 0.0034, 0.6473], ["O", 0.3959, 0.3282, 0.6654], ["Al", 0.1734, 0.0701, 0.6832], ["O", 0.4631, 0.6032, 0.733], ["O", 0.2431, 0.2685, 0.9378], ["O", 0.5606, 0.7486, 0.8533], ["Si", 0.4753, 0.0605, 0.551], ["Al", 0.6281, 0.7225, 0.9045], ["O", 0.5928, 0.2164, 0.6397], ["O", 0.4843, 0.115, 0.8006], ["O", 0.5893, 0.4328, 0.6519], ["Si", 0.9281, 0.9867, 0.6392], ["Si", 0.5352, 0.3125, 0.674], ["O", 0.994, 0.3001, 0.9507], ["O", 0.9837, 0.0105, 0.5952], ["Si", 0.8439, 0.2219, 0.6754], ["O", 0.5447, 0.8871, 0.7986], ["O", 0.447, 0.379, 0.8092], ["Si", 0.7166, 0.4633, 0.8752], ["O", 0.8914, 0.1651, 0.8186], ["Al", 0.0915, 0.3274, 0.6531], ["O", 0.0989, 0.3885, 0.6059], ["Al", 0.6127, 0.6264, 0.7337], ["Si", 0.2567, 0.4005, 0.9207], ["Si", 0.1684, 0.4532, 0.5687], ["O", 0.8541, 0.1401, 0.5429], ["O", 0.2496, 0.2091, 0.4846], ["O", 0.2133, 0.4807, 0.8062], ["O", 0.4959, 0.0036, 0.5054], ["O", 0.9931, 0.4827, 0.8302], ["Si", 0.1553, 0.1458, 0.7797], ["O", 0.6735, 0.5679, 0.5452], ["Si", 0.8445, 0.8472, 0.8683], ["Al", 0.2688, 0.9187, 0.7585], ["O", 0.261, 0.0588, 0.8875], ["Al", 0.5327, 0.2631, 0.8214], ["O", 0.6872, 0.6624, 0.4721], ["O", 0.2788, 0.8073, 0.5965], ["O", 0.3993, 0.4126, 0.9124], ["O", 0.6038, 0.3647, 0.8754], ["Al", 0.6503, 0.0748, 0.6293], ["O", 0.6455, 0.0015, 0.9451], ["O", 0.6692, 0.1272, 0.8667], ["O", 0.2539, 0.3607, 0.5457], ["Al", 0.7153, 0.8043, 0.6559], ["O", 0.6377, 0.5963, 0.987], ["O", 0.0881, 0.7203, 0.568], ["O", 0.8021, 0.217, 0.7235], ["O", 0.7591, 0.5078, 0.6157], ["Al", 0.7385, 0.1395, 0.8197], ["O", 0.2948, 0.9364, 0.9559], ["O", 0.6839, 0.7231, 0.6109], ["Si", 0.9854, 0.0841, 0.8465], ["Si", 0.2513, 0.2201, 0.5353], ["O", 0.6979, 0.0428, 0.7799], ["O", 0.2273, 0.506, 0.9525], ["Si", 0.6446, 0.7839, 0.8135], ["O", 0.8632, 0.3654, 0.7704], ["O", 0.0549, 0.4374, 0.4474], ["Si", 0.8803, 0.4836, 0.7992], ["Si", 0.0703, 0.7314, 0.8955], ["O", 0.672, 0.2693, 0.7983], ["O", 0.0941, 0.0555, 0.8141], ["Si", 0.7461, 0.6213, 0.5845], ["Al", 0.1585, 0.1566, 0.9168], ["O", 0.8274, 0.3942, 0.8967], ["Si", 0.2821, 0.3338, 0.6945], ["O", 0.1673, 0.6652, 0.6479]]}, "definitions": "The barrier for holes is the channel's valence edge less the insulator's, and that for electrons is the insulator's conduction edge less the channel's. By our own rule, the glass's valence edge passes over one filled level for every 20 anions, which in oxides usually puts it 0.2 to 0.7 eV under the highest, and with nitrogen can put it further. Its conduction edge passes over up to as many empty levels that are spread over fewer than ten atoms.", "run_times": ["r²SCAN and HSE06 on the channel's crystal in our DFT code (8 atoms): 44 s on 16 vCPUs (Intel Xeon).", "melt, quench and vibrations of the glass with PET-MAD, 6 runs (112 atoms): 2,626 to 3,510 s each on 4 vCPUs (AMD EPYC).", "r²SCAN relaxation of the glass in our DFT code, 6 runs (112 atoms): 91 to 248 s each on 16 vCPUs (AMD EPYC, Intel Xeon).", "levels of the glass in our DFT code, once with HSE06 and twice with dielectric-dependent PBE0, 6 runs (112 atoms): 170 to 353 s each on 16 vCPUs (AMD EPYC, Intel Xeon).", "melt and quench of the insulator on the channel with PET-MAD, 4 runs (244 atoms): 674 to 1,560 s each on 16 vCPUs (AMD EPYC, Intel Xeon).", "r²SCAN dynamics of the stack in our DFT code, 156 runs (244 atoms): 673 to 4,149 s each on 16 vCPUs (AMD EPYC, Intel Xeon).", "r²SCAN relaxation of the stack in our DFT code, 8 runs (244 atoms): 205 to 465 s each on 16 vCPUs (AMD EPYC, Intel Xeon)."]}